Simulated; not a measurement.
{"property": "capture of carriers at a defect's level", "host": "zinc-blende GaAs", "formula": "GaAs", "space_group": "F-43m", "defect": "Cr on a site of Ga", "symbol": "Cr_Ga", "level": "(+1/0)", "series": ["Capture at the levels of Cr_Ga in zinc-blende GaAs", "Capture at the (+1/0) level of Cr_Ga in zinc-blende GaAs, alone and with a neighbouring defect", "Capture at the (+1/0) level of defects on a site of Ga in zinc-blende GaAs", "Capture at the (+1/0) level of Cr on a cation's site, in several hosts"], "method": "Every value is calculated by DFT, and not measured, in our plane-wave PAW DFT code. Each is under its method's name: the screened hybrid HSE06; DD-r²SCAN, which is r²SCAN with a share of 1/ε∞ = 0.086 of unscreened exact exchange; the middle-range hybrid HISS; or plain r²SCAN, whose gap is too narrow. The cell has 216 sites, on r²SCAN's lattice, with one mean-value k-point and smooth cutoffs centred on 390 eV (HSE06 and HISS) and 480 eV (DD-r²SCAN and r²SCAN). The defect's runs and the band edges take large frozen cores for As. Each charge's start came from a search of many sites, shapes and spins in r²SCAN and HSE06. HSE06 relaxed those starts. To find two states that a downhill path joins, one charge's structure is then given the other charge and relaxed. Each method relaxed both states at those spins, and followed each along the line through the minima, with closed shells kept unpolarised. Lower electronic states were searched for at both minima's structures, and not at the other points. The points take a looser SCF tolerance than the default, which moved a test's energy by under 0.2 meV. Where the carrier leaves its orbital on the defect, the difference of the two curves is extended as a straight line. Levels have Kumagai and Oba's correction (Phys. Rev. B 89, 195205), and count from that method's own band edges. The ions beyond the cell are added, as a second vibration that a point charge displaces, to the relaxation energies, Huang–Rhys factors, light, barriers and cross-sections. Cross-sections follow Alkauskas, Yan and Van de Walle (Phys. Rev. B 90, 075202), on each method's anharmonic curves. All take HSE06's electron–phonon coupling with the bands within 26 meV of the edge, uncorrected for the cell's charge, and a point charge's Sommerfeld factor at HSE06's harmonic mean mass. That analysis is by our own code. There is no spin–orbit coupling, dispersion term, vibrational entropy or narrowing of the gap by vibrations.", "lab_check": {"result": "This kind missed most of the marks that were set before it was compared with measurements. Only its levels passed. The figures are HSE06's, mostly for Si, Ge and GaN, and no gate oxide or silicon nitride was checked.", "levels": "Passed in HSE06 and DD-r²SCAN, and missed in the other two. 55 of 57 were found, and missed by 0.13 eV on average (10% of the gap), and by up to 0.67. DD-r²SCAN's missed by 0.13, HISS's by 0.18 and r²SCAN's by 0.28. Differences within a host missed by 0.14 eV, which is 90% of their mean size, though those over 0.2 eV had the right sign in 93% of pairs. The only three in oxides (Ga₂O₃ and ZnO) were all about 0.4 eV too shallow (34 to 71% of their depth). HSE06's gaps of GaN and AlN are 8% too narrow, and the other hybrids' 5 to 16% too wide. Oxides' gaps may be further off.", "relaxation_energies": "Missed. 20 were too large by 0.17 eV on average (53% of the measured mean), as an offset and not a factor, and the other hybrids' were larger still. In GaN about 0.07 eV of that comes from how the measured ones are defined. Changes within a host were good to 28%, and those over 0.1 eV had the right sign in 96% of pairs. Ten phonon energies were 37% too low, largely as they leave out the ions beyond the cell.", "light": "Missed. All 16 energies were too low, by 0.45 eV on average (17%; DD-r²SCAN's missed by 12% and HISS's by 11%) and by up to 1.3 in ZnO, though changes over 0.2 eV within a host all had the right sign. Ten widths in GaN were within 11% on average, but their order was unreliable.", "cross_sections": "Missed badly. 30 of 44 got a value. The 16 that release under three times their relaxation energy were off by a median factor of 10, and by up to 10⁵. The other 14 were off by a median factor of about 6,000, and by up to 10¹⁰ or more, nearly all too low, as were all 7 at attractive centres.", "barriers": "Missed. The cross-sections' own had a value for only 11, which missed by 0.02 eV on average, or as much as their size. Of the 16 classical barriers on the curves, 8 were under 0.1 eV, and the rest were 0.12 to 2.3 eV. So a high barrier or a small cross-section here doesn't show that the real capture is slow."}, "known_error": "A random sample, of 69 levels of 25 defects, was repeated in HSE06 in a cell about twice as large, at one k-point. In gaps over 2 eV the levels moved by 0.3% of the gap on average, the relaxation energies by 1.5% of their mean and the barriers by 5% of theirs. In narrower gaps those were 1.3%, 7% and 27%, the last mostly in a few cases. Cross-sections typically moved under twofold, but at worst by over 10⁵ (in Ge). By the later, fuller set of those repeats, about one in nine distances between the minima, and one in seven Huang–Rhys factors, moved by 10% or more. Searching 26 crossings in all coordinates changed their barriers by about 20% of their mean, and lowered 5 by over 0.1 eV. In a small cell, VASP's HSE06 repeated 172 sums of the two relaxation energies to 0.3% of their mean in the wider gaps, and to 0.5% in the narrower. In one more it ended in another electronic state, and was 55% higher. A barrier that rests on an extended curve is rough. Searching 47 defects again, with three times the random moves, found a state that was over 0.1 eV lower at 5 of their 154 stable charges (3%), all in oxides.", "definitions": "Q is the mass-weighted distance along the straight line from the higher charge's minimum (x = 0) to the lower's (x = 1). A charge's relaxation energy is its energy at the other's structure above its own minimum. Its phonon energy is from the cell's curvature along Q about that minimum, and its Huang–Rhys factor counts the phonons in its relaxation. A barrier on the curves is the least classical energy at which the two states meet, with the carrier at its band's edge. Tunnelling or a crossing off the line can make a real activation energy far lower, and a repulsive centre's field adds to it. Marcus's is (released − λ)²/4λ, for the mean relaxation energy λ, where the two are within twofold. A capture is inverted if it releases more than the final charge's relaxation energy. Light's energies are vertical ones, between the level and that band's edge. They're given where they lie in the gap and both charges keep the carrier on the defect, and don't show that it glows. A width is at half height, for a Gaussian. It takes one vibration along the line for all those in the cell, and so is narrower than they would give wherever soft and stiff ones both take part. A cross-section is for direct capture by many phonons alone, into one final structure, and is the coefficient over √(3kT/m), with the density-of-states mass. It leaves out capture through excited or hydrogen-like states, other vibrations, Auger capture and light, so a real one can be far larger. The carrier is taken to be in its band, though many oxides trap holes by themselves. A host's atom between the sites, with an empty site beside it, has sometimes just swung aside by about 1 Å, with its bonds whole. A small v is a vacancy.", "notes_with_values_in_HSE06_unless_they_name_another_method": ["Some of these results are doubtful; see the notes after them."], "band_gap_eV": {"HSE06": 1.35, "DD-r²SCAN": 1.35, "HISS": 1.72, "r²SCAN": 0.96}, "level_above_valence_band_eV": {"HSE06": 0.06, "DD-r²SCAN": 0.16, "HISS": 0.02, "r²SCAN": 0.12}, "distance_between_the_minima_u½Å": {"HSE06": 2.68, "DD-r²SCAN": 2.51, "HISS": 2.52, "r²SCAN": 2.46}, "longest_move_of_an_atom_Å": {"HSE06": 0.14, "DD-r²SCAN": 0.13, "HISS": 0.13, "r²SCAN": 0.13}, "part_of_each_relaxation_energy_from_ions_beyond_the_cell_eV": 0.01, "states": [{"charge": 1, "net_spin_μB": 2, "structure_in_HSE06": "One Cr lies on a 4-fold site of Ga, with 4 As at 2.44 to 2.45 Å.", "relaxation_energy_eV": {"HSE06": 0.13, "DD-r²SCAN": 0.13, "HISS": 0.13, "r²SCAN": 0.13}, "phonon_energy_meV": {"HSE06": 12, "DD-r²SCAN": 12, "HISS": 12, "r²SCAN": 12}, "Huang_Rhys_factor": {"HSE06": 10.0, "DD-r²SCAN": 9.8, "HISS": 9.8, "r²SCAN": 9.4}}, {"charge": 0, "net_spin_μB": 3, "structure_in_HSE06": "One Cr lies on a 4-fold site of Ga, with 4 As at 2.46 to 2.47 Å.", "relaxation_energy_eV": {"HSE06": 0.15, "DD-r²SCAN": 0.14, "HISS": 0.15, "r²SCAN": 0.14}, "phonon_energy_meV": {"HSE06": 13, "DD-r²SCAN": 13, "HISS": 13, "r²SCAN": 13}, "Huang_Rhys_factor": {"HSE06": 11.0, "DD-r²SCAN": 10.0, "HISS": 10.0, "r²SCAN": 9.7}}], "electron_capture": {"reaction": "Cr_Ga(+1) + e⁻ → Cr_Ga(0)", "centre": "attractive", "energy_released_eV": {"HSE06": 1.29, "DD-r²SCAN": 1.19, "HISS": 1.7, "r²SCAN": 0.84}, "barrier_rests_on_an_extended_curve_in": "HSE06, DD-r²SCAN, HISS and r²SCAN", "barrier_on_the_curves_eV": {"HSE06": 2.02, "DD-r²SCAN": 1.71, "HISS": "over 2.5", "r²SCAN": 0.82}, "Marcus's_barrier_eV": {"HSE06": 2.36, "DD-r²SCAN": 2.02, "HISS": "over 2.5", "r²SCAN": 0.95}, "emitted_light_eV": {"HSE06": 1.14, "DD-r²SCAN": 1.05, "HISS": 1.55, "r²SCAN": 0.7}, "its_width_at_0_K_eV": {"HSE06": 0.11, "DD-r²SCAN": 0.11, "HISS": 0.11, "r²SCAN": 0.11}, "absorbed_light_that_frees_the_carrier_eV": {"DD-r²SCAN": 1.32}, "doubts_on_the_cross_section": "In HSE06 the capture releases over three times its relaxation energy, where one vibration gives far too little, and other routes usually take over. An attractive centre often captures much faster through its hydrogen-like states.", "direct_multiphonon_cross_section_at_300_K_cm²": {"HSE06": "under 1e-24", "DD-r²SCAN": "under 1e-24", "HISS": "under 1e-24", "r²SCAN": "under 1e-24"}, "in_HSE06": {"coupling_eV_per_u½Å": 0.0074, "coupling_taken_at": "Cr_Ga(+1)", "Sommerfeld_factor_at_300_K": 3.2}}, "hole_capture": {"reaction": "Cr_Ga(0) + h⁺ → Cr_Ga(+1)", "centre": "neutral", "energy_released_eV": {"HSE06": 0.06, "DD-r²SCAN": 0.16, "HISS": 0.02, "r²SCAN": 0.12}, "barrier_on_the_curves_eV": {"HSE06": 0.01, "DD-r²SCAN": 0.0, "HISS": 0.02, "r²SCAN": 0.0}, "Marcus's_barrier_eV": {"HSE06": 0.01, "DD-r²SCAN": 0.0, "HISS": 0.02, "r²SCAN": 0.0}, "absorbed_light_that_frees_the_carrier_eV": {"HSE06": 0.21, "DD-r²SCAN": 0.3, "HISS": 0.17, "r²SCAN": 0.26}, "direct_multiphonon_cross_section_at_300_K_cm²": {"HSE06": 9.1e-15, "DD-r²SCAN": 2.6e-14, "HISS": 3.2e-15, "r²SCAN": 2.1e-14}, "its_range_among_the_hybrids_in_decades": 0.9, "in_HSE06": {"coupling_eV_per_u½Å": 0.015, "coupling_taken_at": "Cr_Ga(+1)", "Sommerfeld_factor_at_300_K": 1.0, "coefficient_at_300_K_cm³_per_s": 1.4e-07, "cross_section_cm²": {"150 K": 1.3e-14, "450 K": 7e-15}, "its_activation_energy_near_300_K_eV": -0.02}}, "agreement_between_methods": {"the_level_lies": {"in the gap's lower half": "HSE06, DD-r²SCAN, HISS and r²SCAN"}, "the_lower_barrier_on_the_curves_is": {"the hole's": "HSE06, DD-r²SCAN, HISS and r²SCAN"}, "the_electron's_capture_is": {"inverted": "HSE06, DD-r²SCAN, HISS and r²SCAN"}, "the_hole's_capture_is": {"not inverted": "HSE06, HISS and r²SCAN", "inverted": "DD-r²SCAN"}, "range_of_λ_among_the_hybrids_as_percent_of_its_mean": 2}, "atoms_in_HSE06": {"orbital_that_takes_the_carrier": "By Löwdin's projections at x = 0.5 and one k-point, which can make like atoms differ, it has 36% on Cr1 (mostly d) and 25% on As1 (mostly p), and 6% on the half of the atoms that is furthest from the defect.", "bonds_and_near_distances_that_change_most_Å_from_+1_to_0": ["Ga5–As1 2.481 → 2.437", "Ga6–As1 2.481 → 2.438", "Ga4–As1 2.481 → 2.439", "Ga2–As3 2.478 → 2.439", "Ga1–As4 2.478 → 2.440", "As2–Ga3 2.478 → 2.441"], "columns": "atom | place at x = 0, in Å from the defect's middle | move to x = 1, in Å | moments at x = 0 and 1, in μB | Bader charges likewise", "nearest_atoms": ["Cr1 | 0.00 0.00 0.00 | -0.07 0.06 -0.06 | 3.18 3.35 | 0.99 1.01", "As1 | -1.41 1.41 -1.41 | -0.08 0.08 -0.08 | -0.14 0.02 | -0.82 -0.96", "As2 | 1.40 -1.40 -1.44 | 0.01 -0.01 0.07 | -0.15 -0.08 | -0.83 -0.84", "As3 | -1.44 -1.40 1.40 | 0.07 -0.02 0.02 | -0.15 -0.08 | -0.83 -0.84", "As4 | 1.40 1.44 1.40 | 0.01 -0.07 0.01 | -0.14 -0.08 | -0.83 -0.84", "Ga1 | 2.82 0.00 2.82 | 0.02 0.00 0.02 | -0.01 0.01 | 0.81 0.81", "Ga2 | -0.01 -2.83 2.82 | 0.00 -0.02 0.02 | -0.01 0.01 | 0.81 0.81", "Ga3 | 2.82 -2.83 -0.01 | 0.01 -0.01 0.00 | -0.01 0.01 | 0.81 0.81", "Ga4 | -2.85 2.85 0.00 | -0.02 0.02 -0.05 | -0.01 0.00 | 0.81 0.82", "Ga5 | 0.00 2.85 -2.85 | -0.04 0.03 -0.03 | -0.01 0.00 | 0.81 0.82", "Ga6 | -2.85 0.00 -2.85 | -0.03 0.05 -0.03 | -0.01 0.00 | 0.81 0.82"]}, "curves_in_HSE06": {"columns": "x | Q in u½Å | the cell's energy in eV above its own minimum, of Cr_Ga(+1) | of Cr_Ga(0). Brackets mark a point that the curve leaves out, as one charge's electrons are changing their state there or before it, and a dash one that wasn't obtained.", "points": ["-4.74 | -12.70 | 2.590 | –", "-3.46 | -9.27 | 1.396 | –", "-2.26 | -6.05 | 0.599 | –", "-1.09 | -2.92 | 0.139 | (0.366)", "0.00 | 0.00 | 0.000 | 0.133", "0.25 | 0.67 | 0.007 | 0.075", "0.50 | 1.34 | 0.029 | 0.034", "0.75 | 2.01 | 0.066 | 0.008", "1.00 | 2.68 | 0.118 | 0.000", "2.02 | 5.40 | 0.479 | 0.145", "3.05 | 8.18 | (0.848) | 0.607", "4.10 | 10.98 | – | 1.400", "5.21 | 13.95 | – | 2.590"]}, "host_crystal": {"primitive_cell_Å": ["2.8340 -2.8341 0.0000", "-2.8340 0.0000 -2.8340", "2.8340 2.8341 0.0000"], "supercell_matrix": [[3, 6, 3], [3, 0, 3], [3, 0, -3]], "nearest_image_Å": 17, "means_over_directions_in_r²SCAN": {"optical_permittivity": 11.67, "static_permittivity": 13.6, "mean_longitudinal_optical_phonon_meV": 36}, "masses_of_one_band_and_valley_in_HSE06": {"electron": {"density_of_states": 0.061, "harmonic_mean": 0.061}, "hole": {"density_of_states": 0.58, "harmonic_mean": 0.13}}}, "notes_on_the_results": {"notes_with_values_in_HSE06_unless_they_name_another_method": ["Cr_Ga(+1) has opposed moments, and may be a broken-symmetry stand-in for its true spin state.", "In this host bonds that should be equal can come out slightly unequal. "]}, "run_times": ["HSE06 relaxation and search for lower electronic states in our DFT code, 2 runs (216 atoms): 49 to 52 s each on one H200.", "HSE06 relaxation and search for lower electronic states in our DFT code (216 atoms): 87 s on one H100.", "HSE06 in our DFT code: both charges' relaxations, the points of both curves, and the searches for lower electronic states (216 atoms): 506 s on one H200.", "HSE06 relaxation of the perfect supercell, and band edges in the primitive cell, in our DFT code (216 atoms): 14 s on one H200.", "HSE06 electron–phonon couplings with the band edges in our DFT code (216 atoms): 388 s on one H200.", "DD-r²SCAN in our DFT code: both charges' relaxations, the points of both curves, and the searches for lower electronic states (216 atoms): 734 s on one H200.", "DD-r²SCAN relaxation of the perfect supercell, and band edges in the primitive cell, in our DFT code (216 atoms): 18 s on one H200.", "HISS in our DFT code: both charges' relaxations, the points of both curves, and the searches for lower electronic states (216 atoms): 893 s on one H200.", "HISS relaxation of the perfect supercell, and band edges in the primitive cell, in our DFT code (216 atoms): 31 s on one H200.", "r²SCAN in our DFT code: both charges' relaxations, the points of both curves, and the searches for lower electronic states (216 atoms): 2,691 s on 32 vCPUs (AMD EPYC).", "r²SCAN relaxation of the perfect supercell, and band edges in the primitive cell, in our DFT code (216 atoms): 35 s on 32 vCPUs (AMD EPYC)."]}